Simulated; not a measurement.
{"material": "amorphous SiO₂/largely crystalline HfO₂ with an oxide layer of 75% Nb and 25% Te", "family": "dipole layers between amorphous silica and largely crystalline hafnia", "design": {"dopant": "Te", "codopant": "Nb", "share": 75}, "added_cations_1e14_per_cm2": {"Nb": 5.44, "Te": 1.81}, "method": "Learned potentials made this structure. NEP89 quenched the two films, and PET-MAD relaxed them, and then, with every mass set to 25 u, melted the middle of the stack at 5000 K, held it at 3200 K for 4.5 ps, cooled it to 1400 K in 9 ps and then to 100 K, and relaxed it. r²SCAN at 500 eV (PAW, Γ point, dipole correction) then relaxed it for up to 12 steps, towards 0.12 eV/Å. Atoms tagged 0 stayed where the potentials put them, and those tagged 2 moved as one body. The undoped stacks' and crystalline oxides' values were calculated beforehand in the DFT code, with the same PAW files. A threshold shift is the vacuum step of a blank, which is the same stack with a layer of HfO₂, less this stack's.", "check_against_measurements": "This method missed its check: for six elements, differences between mean shifts were 0.32 V off, where 0.25 was allowed and predicting no change gives 0.44. That supports a large change's direction, and not its size. The other quantities are unchecked. No measured shift was compared for Nb. No measured shift was compared for Te.", "limits": "There is no silicon channel, gate metal or fixed charge, and the layer was put at the interface by hand. The potentials have no explicit long-range electrostatics. PET-MAD's energies favour large dipoles more than r²SCAN's do, so it probably exaggerates differences between layers. The slab's free faces can set its gap. The melt's height is fixed by an assumed volume for each oxide, which the added thickness mostly repeats.", "note": "This is one small glass. Its step scatters from glass to glass by 0.6 to 1.2 V, depending on the layer, so only the mean of many is a prediction. A state's shares are as the DFT code divides it among the atoms, and another division would give other shares.", "zero_of_the_shifts": "The blank only adds HfO₂ to HfO₂, which should shift nothing, yet its vacuum step lies 0.26 ± 0.05 V from that of the stack with no layer, for an unknown cause. So the zero of these shifts is unsure by about that much, and those from the blank were mostly more negative than the measured ones.", "threshold_shift_of_all_cells_V": {"mean": -0.487, "standard_error": 0.064, "cells": 126, "mean_from_the_stack_with_no_layer": -0.21}, "r2SCAN": {"vacuum_step_hafnia_less_silica_eV": -2.303, "slab_gap_eV": 3.079, "highest_filled_state_shares": {"O": 0.93, "Si": 0.01, "Hf": 0.0, "Nb": 0.05, "Te": 0.01}, "lowest_empty_state_shares": {"O": 0.32, "Si": 0.0, "Hf": 0.06, "Nb": 0.61, "Te": 0.0}, "threshold_shift_V": 1.327, "largest_force_left_eV_per_angstrom": 0.2, "dopants": {"Nb": {"effective_coordination_number": 4.64, "oxygen_bond_angstrom": 1.912, "share_of_its_oxygens_on_Si": 0.11, "share_of_its_oxygens_on_Hf": 0.57}, "Te": {"effective_coordination_number": 3.29, "oxygen_bond_angstrom": 1.9, "share_of_its_oxygens_on_Si": 0.0, "share_of_its_oxygens_on_Hf": 0.29}}, "Si_O_Si_bridges": 46, "oxygens_on_one_Si": 4, "O_O_bonds": 0}, "structure_from_the_learned_potentials": {"cell_angstrom": [10.5, 10.5, 30.0], "elements": "O O O O O O Si O Si Si Si O O O O O Si Si Si O O O O O O Si Si Si O O O Si O O O O Si O O O O Si O O O O Si Si O O Si Si O O Si O O O O O Si Si Si Si O O O Si O O O Si O O Hf O O Hf O Hf O O O Hf O Hf O O O O Hf O Hf Hf Hf Hf O O O O O O Hf O O O Hf O Hf O O O O Hf O O Hf Hf O O O Hf O O Hf O Hf O O O Hf Hf O O O Hf Hf O O O O Hf O O O O O Nb O O Nb O Nb Te O Nb Te Nb O O O O O O O O O Nb O O O", "tags": "101110011011010001010010011000100001011110010000100011110011111001010101211122122221221112212111211211222111121122221212211221122111221221112221111111111111111111111111111", "positions_angstrom": [[7.739, 2.609, 9.827], [5.072, 6.774, 6.511], [5.707, 5.918, 9.9], [8.036, 4.371, 11.728], [1.451, 8.345, 11.851], [7.881, 7.636, 6.174], [1.552, 8.604, 6.516], [5.776, 8.487, 10.684], [4.131, 5.59, 9.821], [4.148, 9.952, 6.349], [8.214, 0.051, 11.727], [3.404, 6.848, 10.553], [2.979, 3.093, 6.418], [3.601, 2.316, 12.508], [3.766, 5.393, 8.241], [9.77, 1.144, 8.606], [4.413, 2.364, 6.65], [5.581, 9.001, 12.212], [8.202, 1.289, 9.009], [3.846, 4.214, 10.634], [1.189, 4.68, 8.0], [5.832, 3.13, 6.342], [1.845, 0.374, 12.16], [2.469, 7.542, 7.381], [9.342, 5.638, 5.453], [1.902, 6.928, 11.191], [3.413, 0.783, 11.933], [9.357, 4.074, 5.899], [6.7, 7.83, 8.365], [0.802, 9.751, 7.38], [1.028, 6.67, 9.861], [0.252, 5.694, 8.861], [4.373, 0.968, 5.801], [9.897, 6.681, 7.861], [2.63, 5.498, 5.918], [7.956, 6.863, 10.526], [3.447, 0.871, 8.803], [8.092, 1.624, 12.201], [0.676, 9.884, 9.957], [5.902, 3.003, 11.792], [9.772, 6.212, 12.206], [7.42, 2.819, 6.622], [1.883, 1.278, 8.62], [4.532, 4.931, 13.083], [0.444, 3.66, 5.812], [4.423, 2.023, 8.238], [1.805, 4.212, 6.543], [0.62, 0.262, 8.619], [7.072, 9.671, 12.511], [3.784, 10.035, 7.941], [9.432, 7.019, 6.32], [6.34, 7.835, 6.788], [4.484, 10.186, 12.518], [9.69, 4.933, 9.821], [6.542, 7.305, 9.881], [1.854, 5.822, 12.356], [8.34, 2.939, 5.213], [7.462, 1.465, 7.555], [2.924, 8.566, 16.877], [3.756, 0.715, 10.357], [4.444, 3.658, 12.044], [8.848, 5.601, 11.051], [4.864, 6.32, 13.922], [3.541, 6.37, 6.966], [8.438, 3.956, 7.298], [7.94, 0.062, 10.086], [2.795, 9.296, 5.644], [7.458, 2.912, 11.396], [5.598, 9.187, 6.224], [9.737, 10.037, 12.097], [0.24, 7.899, 5.777], [0.776, 9.787, 11.562], [7.816, 3.074, 22.768], [6.669, 3.67, 16.089], [2.299, 6.571, 20.66], [1.242, 2.772, 15.906], [7.815, 10.075, 22.769], [3.977, 1.32, 23.266], [5.752, 1.138, 17.307], [1.312, 6.569, 24.361], [7.859, 1.322, 24.726], [10.344, 6.571, 22.967], [10.343, 3.071, 22.969], [7.589, 3.03, 20.608], [2.606, 4.82, 24.737], [1.312, 3.069, 24.361], [4.04, 2.936, 16.031], [4.948, 5.146, 17.491], [8.972, 1.33, 21.103], [7.859, 4.822, 24.724], [6.566, 3.069, 24.355], [3.709, 8.296, 21.134], [9.229, 4.82, 23.253], [2.292, 3.053, 20.652], [5.057, 4.834, 19.53], [7.815, 10.077, 20.703], [0.166, 1.32, 24.781], [1.084, 3.021, 18.837], [9.097, 10.039, 19.161], [5.419, 1.319, 24.787], [6.129, 3.154, 19.168], [6.421, 8.614, 20.489], [1.312, 10.069, 24.361], [0.165, 4.821, 24.783], [2.565, 6.573, 22.78], [6.514, 4.781, 20.997], [10.224, 4.832, 19.284], [8.983, 4.815, 21.044], [4.893, 1.455, 19.122], [10.342, 10.069, 22.97], [10.458, 0.848, 17.184], [3.711, 1.375, 21.024], [5.09, 10.07, 22.974], [6.566, 6.569, 24.354], [2.606, 1.323, 24.738], [5.419, 8.319, 24.786], [2.489, 10.072, 20.662], [9.229, 1.32, 23.254], [1.172, 1.334, 20.805], [2.564, 3.074, 22.778], [7.816, 6.574, 22.768], [7.694, 6.54, 20.679], [3.7, 6.696, 19.195], [2.607, 8.322, 24.735], [3.978, 8.319, 23.264], [1.093, 6.527, 18.893], [10.338, 8.291, 19.232], [5.419, 4.82, 24.786], [7.858, 8.321, 24.723], [9.038, 3.024, 19.179], [10.274, 1.32, 19.273], [1.827, 6.856, 16.779], [0.165, 8.318, 24.783], [5.09, 3.07, 22.974], [2.37, 4.931, 17.218], [6.566, 10.068, 24.356], [9.23, 8.32, 23.253], [1.198, 8.31, 20.784], [1.194, 10.08, 19.055], [4.158, 9.96, 19.303], [5.09, 6.569, 22.972], [3.977, 4.819, 23.265], [2.564, 10.076, 22.779], [3.701, 4.817, 21.106], [3.97, 6.559, 15.286], [6.289, 6.166, 14.694], [1.514, 0.064, 15.323], [8.536, 4.582, 16.138], [8.943, 8.3, 21.14], [9.083, 6.618, 19.224], [2.51, 3.128, 17.212], [7.509, 6.035, 16.945], [1.813, 10.05, 17.042], [10.4, 1.539, 15.35], [0.44, 8.403, 17.263], [0.38, 5.386, 13.568], [5.72, 2.132, 15.712], [5.73, 6.464, 16.549], [2.868, 1.087, 17.66], [1.182, 4.793, 20.776], [6.481, 1.064, 20.37], [9.07, 5.294, 14.604], [0.444, 3.634, 13.566], [6.186, 6.535, 19.34], [9.97, 4.874, 17.272], [3.637, 3.167, 19.055], [5.487, 8.172, 17.486], [4.961, 8.172, 19.314], [5.055, 7.684, 13.025], [1.042, 6.365, 15.089], [8.96, 2.668, 15.884]]}, "structure_after_r2SCAN": {"cell_angstrom": [10.5, 10.5, 30.0], "elements": "O O O O O O Si O Si Si Si O O O O O Si Si Si O O O O O O Si Si Si O O O Si O O O O Si O O O O Si O O O O Si Si O O Si Si O O Si O O O O O Si Si Si Si O O O Si O O O Si O O Hf O O Hf O Hf O O O Hf O Hf O O O O Hf O Hf Hf Hf Hf O O O O O O Hf O O O Hf O Hf O O O O Hf O O Hf Hf O O O Hf O O Hf O Hf O O O Hf Hf O O O Hf Hf O O O O Hf O O O O O Nb O O Nb O Nb Te O Nb Te Nb O O O O O O O O O Nb O O O", "tags": "101110011011010001010010011000100001011110010000100011110011111001010101211122122221221112212111211211222111121122221212211221122111221221112221111111111111111111111111111", "positions_angstrom": [[7.79, 2.612, 9.826], [5.072, 6.774, 6.511], [5.782, 5.863, 9.866], [8.058, 4.346, 11.743], [1.511, 8.323, 11.813], [7.881, 7.636, 6.174], [1.552, 8.604, 6.516], [5.843, 8.408, 10.718], [4.198, 5.564, 9.797], [4.148, 9.952, 6.349], [8.263, 0.028, 11.717], [3.494, 6.876, 10.46], [2.979, 3.093, 6.418], [3.682, 2.23, 12.479], [3.766, 5.393, 8.241], [9.77, 1.144, 8.606], [4.413, 2.364, 6.65], [5.663, 8.919, 12.238], [8.202, 1.289, 9.009], [3.908, 4.178, 10.599], [1.189, 4.68, 8.0], [5.832, 3.13, 6.342], [1.89, 0.323, 12.188], [2.469, 7.542, 7.381], [9.342, 5.638, 5.453], [1.998, 6.943, 11.106], [3.468, 0.702, 11.925], [9.357, 4.074, 5.899], [6.7, 7.83, 8.365], [0.802, 9.751, 7.38], [1.061, 6.675, 9.83], [0.252, 5.694, 8.861], [4.373, 0.968, 5.801], [9.897, 6.681, 7.861], [2.63, 5.498, 5.918], [8.019, 6.837, 10.567], [3.447, 0.871, 8.803], [8.159, 1.599, 12.204], [0.701, 9.88, 9.951], [5.954, 2.895, 11.748], [9.908, 6.062, 12.238], [7.42, 2.819, 6.622], [1.883, 1.278, 8.62], [4.651, 4.835, 13.016], [0.444, 3.66, 5.812], [4.423, 2.023, 8.238], [1.805, 4.212, 6.543], [0.62, 0.262, 8.619], [7.137, 9.643, 12.528], [3.784, 10.035, 7.941], [9.432, 7.019, 6.32], [6.34, 7.835, 6.788], [4.524, 10.078, 12.514], [9.718, 4.914, 9.826], [6.612, 7.254, 9.875], [2.054, 5.826, 12.248], [8.34, 2.939, 5.213], [7.462, 1.465, 7.555], [3.604, 7.985, 17.14], [3.772, 0.64, 10.347], [4.506, 3.571, 11.987], [8.913, 5.563, 11.089], [5.059, 6.153, 13.9], [3.541, 6.37, 6.966], [8.438, 3.956, 7.298], [7.952, 0.053, 10.089], [2.795, 9.296, 5.644], [7.515, 2.884, 11.395], [5.598, 9.187, 6.224], [9.783, 9.997, 12.092], [0.24, 7.899, 5.777], [0.821, 9.757, 11.541], [8.422, 2.448, 22.532], [7.214, 2.986, 15.814], [2.904, 5.944, 20.43], [1.807, 2.099, 15.607], [8.422, 9.449, 22.532], [4.584, 0.694, 23.029], [6.359, 0.516, 17.046], [1.918, 5.943, 24.124], [8.466, 0.696, 24.489], [10.95, 5.945, 22.73], [10.95, 2.445, 22.732], [8.179, 2.404, 20.365], [3.213, 4.194, 24.5], [1.919, 2.443, 24.125], [4.599, 2.284, 15.823], [5.512, 4.558, 17.207], [9.576, 0.692, 20.879], [8.466, 4.196, 24.487], [7.173, 2.443, 24.119], [4.312, 7.67, 20.902], [9.836, 4.194, 23.016], [2.912, 2.441, 20.422], [5.656, 4.221, 19.276], [8.394, 9.447, 20.466], [0.772, 0.694, 24.545], [1.685, 2.376, 18.61], [9.694, 9.411, 18.946], [6.026, 0.693, 24.55], [6.738, 2.541, 18.912], [7.028, 7.956, 20.23], [1.919, 9.443, 24.125], [0.772, 4.195, 24.546], [3.172, 5.947, 22.543], [7.116, 4.173, 20.741], [10.829, 4.218, 19.052], [9.585, 4.198, 20.804], [5.478, 0.864, 18.852], [10.948, 9.444, 22.733], [11.103, 0.189, 17.005], [4.324, 0.78, 20.793], [5.697, 9.444, 22.737], [7.173, 5.943, 24.118], [3.213, 0.697, 24.501], [6.026, 7.693, 24.55], [3.126, 9.462, 20.455], [9.836, 0.694, 23.017], [1.776, 0.74, 20.628], [3.171, 2.448, 22.542], [8.423, 5.948, 22.532], [8.289, 5.928, 20.417], [4.331, 6.045, 18.992], [3.214, 7.696, 24.498], [4.585, 7.694, 23.027], [1.699, 5.896, 18.68], [10.956, 7.668, 19.008], [6.026, 4.194, 24.55], [8.465, 7.695, 24.486], [9.63, 2.383, 18.963], [10.872, 0.69, 19.113], [2.519, 6.236, 16.529], [0.772, 7.693, 24.547], [5.697, 2.444, 22.737], [2.905, 4.272, 16.991], [7.173, 9.443, 24.119], [9.836, 7.694, 23.016], [1.811, 7.68, 20.562], [1.78, 9.492, 18.915], [4.842, 9.371, 19.155], [5.697, 5.943, 22.735], [4.584, 4.193, 23.028], [3.171, 9.45, 22.542], [4.318, 4.19, 20.881], [4.182, 6.25, 15.266], [6.547, 5.86, 14.542], [2.268, -0.604, 15.209], [9.122, 3.738, 15.938], [9.544, 7.673, 20.906], [9.687, 5.996, 18.977], [3.045, 2.48, 16.976], [8.166, 5.302, 16.743], [2.466, 9.415, 16.96], [11.049, 0.749, 15.171], [1.096, 7.844, 17.069], [0.684, 5.093, 13.396], [6.248, 1.462, 15.439], [6.472, 5.874, 16.437], [3.516, 0.504, 17.588], [1.788, 4.158, 20.549], [7.093, 0.449, 20.111], [9.442, 4.542, 14.411], [0.993, 3.407, 13.15], [6.811, 5.905, 19.021], [10.55, 4.113, 17.056], [4.24, 2.6, 18.807], [6.185, 7.628, 17.267], [5.544, 7.565, 19.042], [5.251, 7.599, 13.126], [1.387, 5.844, 15.029], [9.55, 1.861, 15.602]]}, "run_times": ["melt and quench of 2 cells with the learned potential PET-MAD, 64 runs (171 atoms): 3,088 to 7,959 s each on 4 vCPUs (AMD EPYC, Intel Xeon).", "r²SCAN relaxation, 128 runs (171 atoms): 127 to 1,144 s each on 16 vCPUs (AMD EPYC, Intel Xeon).", "HSE06 single point, 4 runs (171 atoms): 452 to 833 s each on 16 vCPUs (AMD EPYC, Intel Xeon)."]}